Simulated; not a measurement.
{"formula": "Zr3Co8Ga", "space_group": "P3m1", "property": "Bader charges", "method": {"name": "r²SCAN, with Bader's analysis of the density", "program": "our DFT code", "known_error": "In our tests on over 100 crystals, our DFT code's and VASP's mean charges of an element differed by 0.01 e in the median, and by about 0.3 e at most, in perchlorates, where our DFT code's match a calculation with all the electrons."}, "notes": ["Sites are numbered by element in the order of the structure's list, and are given only where an element's atoms differ by 0.05 e or more.", "A Bader charge is not an oxidation state: in a salt it's usually smaller, and in an alloy it also counts how the atoms share the space.", "Our own script averages the atoms' charges, and gives any maximum of the density on a bond between two like atoms of a non-metal or metalloid to those atoms.", "Electrons between the atoms, as in an electride, count as an atom's unless the density has a maximum there.", "The remaining notes are on the crystal's structure and ground state.", "r²SCAN puts the magnetic metals Cr, Fe and Co too low in energy beside many of their compounds, so one that has been made can seem unstable, most of all where that element is among its competing phases.", "r²SCAN can give a metal moments that are too large, or that the real one lacks, and can choose the wrong order."], "caution": "The crystal's structure or ground state is in some doubt; see the notes after the results.", "values": {"mean_charges_e": {"Zr": 1.47, "Co": -0.54, "Ga": -0.11}, "charges_of_unlike_sites_e": {"Zr1": 1.53, "Zr2": 1.43, "Zr3": 1.44, "Co1": -0.69, "Co2": -0.43, "Co3": -0.56, "Co4": -0.49}, "mean_basin_volumes_Å3": {"Zr": 13.4, "Co": 13.4, "Ga": 15.2}}, "structure": {"cell": {"a": 4.811, "c": 8.11}, "sites": [["Zr", "1a", 0, 0, 0], ["Zr", "1a", 0, 0, 0.3818], ["Zr", "1b", "1/3", "2/3", 0.5316], ["Co", "1c", "2/3", "1/3", 0.4426], ["Co", "1c", "2/3", "1/3", 0.9428], ["Co", "3d", 0.4983, 0.5017, 0.1925], ["Co", "3d", 0.8353, 0.1647, 0.699], ["Ga", "1b", "1/3", "2/3", 0.8922]], "relaxed_in": "r²SCAN", "starting_structure": "a guess, made by putting other elements into a structure that a learned potential had relaxed, and scaling its cell"}, "ground_state": {"method": "r²SCAN", "program": "our DFT code", "energy_above_hull_meV_per_atom": 74, "magnetic_order": "antiferromagnetic", "kind_of_order_is_decided_in_this_method": false}, "notes_on_the_results": {"notes": ["The remaining notes are on the crystal's structure and ground state.", "Another structure of this formula, one from Alexandria in space group R3m, lies 10 meV per atom below the crystal.", "The magnetic order is undecided, since the lowest states are too close to rank with confidence."]}, "run_times": {"this_property": ["Our DFT code, r²SCAN single point with Bader charges (24 atoms, 400 k-points, spin-polarised): 62 s on 16 vCPUs (AMD EPYC)."]}}